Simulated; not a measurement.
{"formula": "CsKEu2Sb2", "space_group": "P4mm", "property": "Bader charges", "method": {"name": "r²SCAN+rVV10, with Bader's analysis of the density", "program": "our DFT code", "known_error": "In our tests on over 100 crystals, our DFT code's and VASP's mean charges of an element differed by 0.01 e in the median, and by about 0.3 e at most, in perchlorates, where our DFT code's match a calculation with all the electrons."}, "notes": ["A Bader charge is not an oxidation state: in a salt it's usually smaller, and in an alloy it also counts how the atoms share the space.", "Our own script averages the atoms' charges, and gives any maximum of the density on a bond between two like atoms of a non-metal or metalloid to those atoms.", "The values leave out spin–orbit coupling.", "The remaining notes are on the crystal's structure and ground state.", "r²SCAN can make the volume of a compound of divalent Eu 5% too small.", "r²SCAN puts europium's filled 4f states too high, so the real gap may be much wider than r²SCAN's.", "With spin–orbit coupling a gap in r²SCAN+rVV10 is usually too narrow, so it needn't be nearer the real one than the gap without.", "r²SCAN+rVV10 can choose the wrong magnetic order, or give one to a crystal that really has none."], "caution": "The crystal's structure or ground state is in some doubt; see the notes after the results.", "structure": {"cell": {"a": 5.492, "c": 8.601}, "sites": [["Cs", "1a", 0, 0, 0], ["K", "1b", 0.5, 0.5, 0.2618], ["Eu", "2c", 0.5, 0, 0.6328], ["Sb", "1a", 0, 0, 0.4321], ["Sb", "1b", 0.5, 0.5, 0.8379]], "relaxed_in": "r²SCAN+rVV10", "starting_structure": "a calculated one from the Open Quantum Materials Database"}, "values": {"mean_charges_e": {"Cs": 0.67, "K": 0.77, "Eu": 1.21, "Sb": -1.93}, "mean_basin_volumes_Å3": {"Cs": 44.7, "K": 28.6, "Eu": 25.9, "Sb": 66.1}}, "ground_state": {"method": "r²SCAN+rVV10", "program": "our DFT code", "energy_above_hull_meV_per_atom": 45, "magnetic_order": "ferromagnetic", "kind_of_order_is_decided_in_this_method": false}, "notes_on_the_results": {"notes": ["The remaining notes are on the crystal's structure and ground state.", "The magnetic order is undecided, since the lowest states are too close to rank with confidence.", "The gap depends on the order: in r²SCAN+rVV10 and on the same k-points, another state, with opposed spins and no net moment, has a gap that is 0.11 eV wider."]}, "run_times": {"this_property": ["Our DFT code, r²SCAN+rVV10 single point with Bader charges (6 atoms, 256 k-points, spin-polarised): 2.5 min on 4 vCPUs (Intel Xeon)."]}}